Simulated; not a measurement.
{"material": "amorphous SiO₂/largely crystalline HfO₂ with an oxide layer of 50% Nb and 50% Tb", "family": "dipole layers between amorphous silica and largely crystalline hafnia", "design": {"dopant": "Nb", "codopant": "Tb", "share": 50}, "added_cations_1e14_per_cm2": {"Nb": 3.63, "Tb": 3.63}, "method": "Learned potentials made this structure. NEP89 quenched the two films, and PET-MAD relaxed them, and then, with every mass set to 25 u, melted the middle of the stack at 5000 K, held it at 3200 K for 4.5 ps, cooled it to 1400 K in 9 ps and then to 100 K, and relaxed it. r²SCAN in our DFT code at 500 eV (PAW, Γ point, dipole correction) then relaxed it for up to 12 steps, towards 0.12 eV/Å. Atoms tagged 0 stayed where the potentials put them, and those tagged 2 moved as one body. The undoped stacks' and crystalline oxides' values were calculated beforehand in our DFT code, with the same PAW files. A threshold shift is the vacuum step of a blank, which is the same stack with a layer of HfO₂, less this stack's. The learned potential is poor for open 4f shells, so it melted Y in place of Tb, and only the DFT relaxation tells the two apart. There Tb is trivalent, with its 4f electrons held in the core, so their levels are left out of the gap.", "check_against_measurements": "This method missed its check: for six elements, differences between mean shifts were 0.32 V off, where 0.25 was allowed and predicting no change gives 0.44. That supports a large change's direction, and not its size. The other quantities are unchecked. No measured shift was compared for Nb. No measured shift was compared for Tb.", "limits": "There is no silicon channel, gate metal or fixed charge, and the layer was put at the interface by hand. The potentials have no explicit long-range electrostatics. PET-MAD's energies favour large dipoles more than r²SCAN's do, so it probably exaggerates differences between layers. The slab's free faces can set its gap. The melt's height is fixed by an assumed volume for each oxide, which the added thickness mostly repeats.", "note": "This is one small glass. Its step scatters from glass to glass by 0.6 to 1.2 V, depending on the layer, so only the mean of many is a prediction. A state's shares are as our DFT code divides it among the atoms, and another division would give other shares.", "caution": "Some of these results are doubtful; see the notes after them.", "zero_of_the_shifts": "The blank only adds HfO₂ to HfO₂, which should shift nothing, yet its vacuum step lies 0.26 ± 0.05 V from that of the stack with no layer, for an unknown cause. So the zero of these shifts is unsure by about that much, and those from the blank were mostly more negative than the measured ones. This layer's mean shift is negative from the blank and positive from the stack with no layer, so the calculation doesn't show which way it moves a threshold.", "threshold_shift_of_all_cells_V": {"mean": -0.138, "standard_error": 0.072, "cells": 128, "mean_from_the_stack_with_no_layer": 0.127}, "r2SCAN": {"vacuum_step_hafnia_less_silica_eV": -1.011, "slab_gap_eV": 3.433, "highest_filled_state_shares": {"O": 0.95, "Si": 0.0, "Hf": 0.04, "Tb": 0.0, "Nb": 0.0}, "lowest_empty_state_shares": {"O": 0.31, "Si": 0.01, "Hf": 0.05, "Tb": 0.01, "Nb": 0.62}, "threshold_shift_V": -0.691, "largest_force_left_eV_per_angstrom": 0.113, "dopants": {"Nb": {"effective_coordination_number": 4.72, "oxygen_bond_angstrom": 1.938, "share_of_its_oxygens_on_Si": 0.25, "share_of_its_oxygens_on_Hf": 0.5}, "Tb": {"effective_coordination_number": 5.67, "oxygen_bond_angstrom": 2.305, "share_of_its_oxygens_on_Si": 0.33, "share_of_its_oxygens_on_Hf": 0.62}}, "Si_O_Si_bridges": 43, "oxygens_on_one_Si": 10, "O_O_bonds": 0}, "structure_from_the_learned_potentials": {"cell_angstrom": [10.5, 10.5, 29.0], "elements": "O O O O O Si Si Si Si O Si Si O O O O O O O O Si Si O O Si Si O O O O Si O O Si Si O O Si O O Si Si Si Si O Si O O O O O O Si Si O O O Si O O O O O Si O O O O O Si O O Hf O Hf Hf Hf Hf O O O O O O O O O O O Hf O O O O O O O O O O O O O O Hf Hf Hf O O O O O Hf Hf Hf O O O O O Hf Hf Hf Hf Hf Hf O Hf O Hf Hf O O O O O Hf Hf O O Hf O O O O Tb Nb Nb O Tb O O O Tb Nb O O O O O O O O O Nb Tb O O", "tags": "011010011110010011100101011000111100001111111011100001110000000000111001221111211121211221222121121212211212212121211212122122221122111121222112111111111111111111111111", "positions_angstrom": [[1.5, 6.109, 8.37], [10.262, 4.976, 11.664], [7.935, 0.376, 11.704], [9.453, 1.032, 5.043], [1.035, 9.901, 11.396], [4.208, 8.184, 6.048], [9.647, 2.476, 5.838], [10.438, 6.542, 11.31], [1.768, 9.921, 9.989], [3.325, 9.397, 9.998], [7.07, 3.974, 9.302], [3.072, 6.487, 8.237], [7.533, 4.379, 7.74], [1.522, 6.93, 11.504], [8.498, 3.562, 5.425], [2.8, 2.696, 7.362], [3.083, 4.797, 11.019], [8.0, 4.963, 13.028], [4.051, 6.895, 12.314], [9.347, 2.106, 7.401], [7.524, 4.675, 6.153], [8.774, 4.349, 11.7], [7.769, 8.031, 7.482], [5.249, 0.122, 11.05], [6.704, 9.218, 7.512], [0.431, 7.349, 8.61], [9.529, 7.408, 12.32], [3.265, 4.152, 5.278], [8.193, 6.123, 5.769], [9.105, 8.671, 5.242], [3.022, 6.43, 11.136], [5.56, 6.112, 14.557], [9.223, 0.716, 9.562], [4.796, 1.259, 12.093], [9.963, 10.041, 5.555], [0.976, 9.902, 5.035], [5.645, 8.907, 6.327], [2.952, 1.328, 8.227], [4.993, 4.501, 12.669], [7.767, 1.717, 14.797], [4.497, 4.022, 11.126], [4.34, 5.834, 13.517], [8.333, 1.551, 10.649], [4.405, 0.888, 14.856], [9.972, 6.868, 9.812], [2.338, 2.895, 5.806], [6.154, 1.748, 12.85], [3.624, 6.842, 9.711], [5.539, 4.292, 9.886], [3.351, 7.867, 7.402], [0.69, 3.065, 5.674], [9.98, 10.101, 7.177], [4.397, 5.188, 5.916], [4.731, 10.078, 9.606], [5.868, 9.153, 8.93], [7.596, 4.108, 16.015], [5.934, 4.643, 5.713], [2.359, 10.478, 5.65], [3.961, 5.355, 7.485], [3.424, 9.337, 5.228], [2.252, 0.192, 7.283], [2.692, 1.472, 5.056], [4.458, 0.77, 8.491], [8.807, 7.499, 6.375], [10.143, 7.243, 7.238], [4.354, 6.725, 5.302], [1.055, 8.786, 9.004], [8.011, 4.805, 10.332], [7.286, 2.381, 9.67], [9.003, 0.622, 7.958], [7.481, 0.161, 7.529], [1.987, 1.024, 9.524], [3.994, 5.007, 23.536], [5.144, 3.256, 23.961], [8.102, 7.006, 13.909], [7.845, 1.628, 19.671], [8.928, 0.793, 16.158], [2.982, 8.32, 19.869], [10.394, 3.266, 23.965], [7.091, 10.274, 20.08], [10.096, 5.375, 16.388], [1.308, 3.452, 20.349], [2.702, 3.264, 23.911], [5.787, 10.499, 14.946], [5.464, 5.008, 22.147], [8.988, 3.841, 18.59], [4.277, 9.827, 19.946], [5.463, 8.509, 22.144], [10.39, 10.265, 23.96], [5.622, 6.745, 16.663], [7.948, 10.263, 23.91], [7.99, 8.513, 21.953], [5.465, 1.511, 22.142], [3.458, 0.306, 16.054], [2.699, 10.261, 23.907], [7.246, 8.734, 13.468], [4.747, 1.412, 18.437], [2.743, 1.516, 21.952], [3.817, 0.817, 13.323], [2.741, 8.515, 21.948], [1.666, 10.251, 20.319], [5.141, 10.26, 23.957], [5.138, 6.758, 23.959], [7.596, 6.837, 15.933], [5.688, 5.024, 19.765], [1.329, 10.266, 22.434], [3.408, 1.068, 19.93], [7.992, 5.012, 21.955], [10.39, 6.762, 23.961], [4.036, 6.528, 19.615], [7.947, 6.766, 23.91], [9.257, 10.485, 14.114], [6.582, 3.26, 22.435], [9.427, 8.102, 16.757], [1.332, 3.266, 22.436], [7.572, 1.243, 17.7], [6.281, 8.232, 18.087], [7.994, 1.515, 21.954], [9.498, 9.178, 18.814], [7.951, 3.263, 23.912], [2.458, 5.112, 19.825], [3.992, 8.509, 23.533], [9.242, 8.513, 23.538], [0.534, 10.456, 18.537], [6.578, 6.76, 22.436], [9.245, 5.012, 23.539], [2.698, 6.765, 23.903], [3.997, 1.509, 23.536], [1.528, 6.861, 20.307], [0.337, 3.033, 18.606], [6.58, 10.261, 22.435], [0.213, 8.515, 22.148], [4.033, 3.859, 19.412], [6.666, 3.259, 20.267], [1.503, 7.202, 16.441], [3.854, 5.315, 16.738], [9.246, 1.515, 23.539], [7.708, 8.303, 19.565], [0.215, 1.518, 22.148], [2.743, 5.01, 21.95], [1.327, 6.764, 22.432], [0.292, 9.689, 16.55], [4.757, 2.437, 15.319], [0.213, 5.014, 22.146], [8.688, 6.875, 18.282], [0.274, 9.143, 13.208], [7.433, 0.143, 13.541], [2.429, 8.871, 16.165], [2.915, 5.627, 14.263], [5.815, 10.276, 17.374], [2.057, 9.012, 14.399], [4.162, 2.459, 11.223], [1.913, 3.533, 15.829], [3.618, 2.87, 17.237], [2.104, 5.317, 16.026], [9.831, 1.44, 19.6], [4.205, 8.188, 16.372], [9.7, 7.731, 14.776], [1.593, 4.638, 18.077], [6.324, 5.343, 17.948], [8.062, 9.514, 16.438], [8.928, 2.726, 11.638], [6.708, 6.725, 20.364], [10.402, 1.642, 17.163], [8.518, 5.113, 17.242], [6.526, 3.488, 14.296], [2.183, 9.133, 18.181], [2.056, 1.638, 18.505]]}, "structure_after_r2SCAN": {"cell_angstrom": [10.5, 10.5, 29.0], "elements": "O O O O O Si Si Si Si O Si Si O O O O O O O O Si Si O O Si Si O O O O Si O O Si Si O O Si O O Si Si Si Si O Si O O O O O O Si Si O O O Si O O O O O Si O O O O O Si O O Hf O Hf Hf Hf Hf O O O O O O O O O O O Hf O O O O O O O O O O O O O O Hf Hf Hf O O O O O Hf Hf Hf O O O O O Hf Hf Hf Hf Hf Hf O Hf O Hf Hf O O O O O Hf Hf O O Hf O O O O Tb Nb Nb O Tb O O O Tb Nb O O O O O O O O O Nb Tb O O", "tags": "011010011110010011100101011000111100001111111011100001110000000000111001221111211121211221222121121212211212212121211212122122221122111121222112111111111111111111111111", "positions_angstrom": [[1.5, 6.109, 8.37], [10.572, 4.869, 11.484], [8.206, 0.248, 11.663], [9.453, 1.032, 5.043], [1.1, 9.838, 11.376], [4.208, 8.184, 6.048], [9.647, 2.476, 5.838], [10.716, 6.464, 11.28], [1.817, 9.912, 9.973], [3.38, 9.407, 10.023], [7.225, 3.909, 9.302], [3.072, 6.487, 8.237], [7.533, 4.379, 7.74], [1.791, 6.87, 11.556], [8.498, 3.562, 5.425], [2.8, 2.696, 7.362], [3.354, 4.744, 11.101], [8.387, 4.858, 12.962], [4.426, 6.844, 12.247], [9.347, 2.106, 7.401], [7.524, 4.675, 6.153], [9.082, 4.259, 11.6], [7.769, 8.031, 7.482], [5.44, 0.074, 10.986], [6.704, 9.218, 7.512], [0.466, 7.38, 8.591], [9.848, 7.263, 12.353], [3.265, 4.152, 5.278], [8.193, 6.123, 5.769], [9.105, 8.671, 5.242], [3.297, 6.374, 11.164], [6.098, 6.097, 14.448], [9.364, 0.659, 9.522], [5.123, 1.178, 12.103], [9.963, 10.041, 5.555], [0.976, 9.902, 5.035], [5.645, 8.907, 6.327], [2.952, 1.328, 8.227], [5.41, 4.451, 12.628], [8.244, 1.536, 14.74], [4.76, 3.954, 11.167], [4.833, 5.81, 13.455], [8.52, 1.473, 10.645], [4.898, 0.741, 14.843], [10.114, 6.909, 9.865], [2.338, 2.895, 5.806], [6.519, 1.623, 12.808], [3.708, 6.8, 9.684], [5.719, 4.241, 9.88], [3.351, 7.867, 7.402], [0.69, 3.065, 5.674], [9.98, 10.101, 7.177], [4.397, 5.188, 5.916], [4.776, 10.075, 9.594], [5.866, 9.114, 8.902], [8.281, 3.914, 15.883], [5.934, 4.643, 5.713], [2.359, 10.478, 5.65], [3.961, 5.355, 7.485], [3.424, 9.337, 5.228], [2.252, 0.192, 7.283], [2.692, 1.472, 5.056], [4.458, 0.77, 8.491], [8.807, 7.499, 6.375], [10.143, 7.243, 7.238], [4.354, 6.725, 5.302], [1.128, 8.803, 8.945], [8.244, 4.705, 10.279], [7.439, 2.313, 9.698], [9.003, 0.622, 7.958], [7.481, 0.161, 7.529], [2.008, 1.022, 9.528], [4.721, 4.828, 23.42], [5.871, 3.076, 23.845], [8.494, 6.848, 13.901], [8.532, 1.449, 19.572], [9.502, 0.633, 16.064], [3.659, 8.147, 19.74], [11.12, 3.086, 23.849], [7.771, 10.09, 19.975], [10.775, 5.172, 16.322], [1.99, 3.271, 20.233], [3.428, 3.084, 23.796], [6.277, 10.351, 14.901], [6.191, 4.828, 22.031], [9.637, 3.675, 18.491], [4.955, 9.657, 19.742], [6.19, 8.329, 22.029], [11.117, 10.085, 23.844], [6.189, 6.568, 16.66], [8.675, 10.084, 23.795], [8.717, 8.333, 21.837], [6.192, 1.331, 22.026], [3.976, 0.151, 16.041], [3.426, 10.081, 23.792], [7.667, 8.588, 13.492], [5.395, 1.29, 18.35], [3.47, 1.336, 21.837], [4.217, 0.676, 13.356], [3.468, 8.335, 21.832], [2.36, 10.077, 20.203], [5.868, 10.08, 23.842], [5.865, 6.578, 23.844], [8.138, 6.609, 15.928], [6.377, 4.826, 19.684], [2.056, 10.086, 22.319], [4.059, 0.9, 19.806], [8.719, 4.832, 21.84], [11.116, 6.582, 23.845], [4.717, 6.36, 19.448], [8.674, 6.586, 23.795], [9.722, 10.301, 14.043], [7.309, 3.08, 22.319], [10.076, 7.939, 16.693], [2.059, 3.086, 22.321], [8.202, 1.076, 17.624], [6.918, 8.021, 18.038], [8.72, 1.335, 21.838], [10.178, 9.01, 18.74], [8.678, 3.084, 23.796], [3.139, 4.939, 19.724], [4.718, 8.329, 23.418], [9.969, 8.333, 23.423], [1.179, 10.286, 18.428], [7.305, 6.58, 22.32], [9.972, 4.832, 23.424], [3.424, 6.585, 23.788], [4.724, 1.33, 23.42], [2.224, 6.688, 20.195], [0.984, 2.856, 18.495], [7.307, 10.081, 22.319], [0.94, 8.335, 22.033], [4.709, 3.685, 19.351], [7.365, 3.076, 20.159], [2.081, 7.056, 16.378], [4.441, 5.154, 16.646], [9.972, 1.335, 23.424], [8.386, 8.111, 19.478], [0.942, 1.339, 22.033], [3.47, 4.83, 21.835], [2.054, 6.584, 22.316], [0.916, 9.533, 16.427], [5.296, 2.282, 15.272], [0.94, 4.834, 22.031], [9.353, 6.703, 18.194], [0.765, 8.92, 13.257], [7.866, -0.021, 13.517], [3.042, 8.7, 16.069], [3.441, 5.566, 14.233], [6.412, 10.079, 17.355], [2.688, 8.793, 14.298], [4.425, 2.401, 11.317], [2.494, 3.375, 15.707], [4.226, 2.766, 17.183], [2.634, 5.144, 15.965], [10.513, 1.27, 19.505], [4.826, 8.059, 16.343], [10.174, 7.518, 14.742], [2.283, 4.437, 17.982], [6.979, 5.111, 17.856], [8.674, 9.344, 16.407], [9.184, 2.634, 11.593], [7.396, 6.527, 20.26], [11.004, 1.469, 17.053], [9.151, 4.929, 17.128], [7.028, 3.334, 14.231], [2.794, 8.946, 18.084], [2.693, 1.479, 18.394]]}, "notes_on_the_results": {"known_limit": "Where our DFT code holds a lanthanide's 4f shell in the core, it uses pslibrary's PAW files with an added f projector. That projector was set by agreement with VASP, so a repeat in VASP isn't wholly independent. "}, "run_times": ["melt and quench of 2 cells with the learned potential PET-MAD, 64 runs (168 atoms): 2,110 to 5,756 s each on 4 vCPUs (AMD EPYC, Intel Xeon).", "r²SCAN relaxation in our DFT code, 128 runs (168 atoms): 141 to 1,227 s each on 16 vCPUs (AMD EPYC, Intel Xeon).", "HSE06 single point in our DFT code, 4 runs (168 atoms): 643 to 1,823 s each on 16 vCPUs (AMD EPYC, Intel Xeon)."]}